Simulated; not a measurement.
{"formula": "Ti2Te3", "space_group": "P-31c", "property": "electric field gradients and quadrupole couplings", "method": {"name": "r²SCAN+rVV10", "program": "dft", "known_error": "In our tests on 74 crystals, none a known magnet or with a U, 83 quadrupole couplings lay typically 10% from the measured ones, but small ones can be far off, and in four salts with nearly degenerate d orbitals Fe's Mössbauer splittings were mostly 1.6 to 3 times too large."}, "notes": ["The gradients are for atoms at rest. Vzz is the tensor's principal value of largest size. A coupling is the size of eQVzz/h, for the isotope's tabulated quadrupole moment Q (Stone, IAEA, INDC(NDS)-0833, 2021). A site's number counts its element's sites in the structure's order.", "Spin–orbit coupling is left out, which can move the gradients at and beside Te. In our tests it moved some heavy elements' by next to nothing, and Bi's in Bi₂Se₃ by over half.", "The gradients are those of the magnetic state, whose order, uneven filling of the orbitals or slight distortion can give a site a gradient or an asymmetry that the structure's symmetry forbids. Where it makes a site's atoms differ, the largest is given. An NQR line leaves out the hyperfine field of that order, which would split it.", "The remaining notes are on the crystal's structure and ground state.", "r²SCAN+rVV10 can give a metal moments that are too large, or that the real one lacks, and can choose the wrong order."], "caution": "Some of these results are doubtful; see the notes after them.", "values": {"sites": {"Ti1": {"Vzz_1e21_V_per_m2": -1.94, "asymmetry": 0.0, "Vzz_axis": "along c", "isotope": "49Ti", "quadrupole_coupling_size_MHz": 11.6, "highest_NQR_line_MHz": 2.48}, "Ti2": {"Vzz_1e21_V_per_m2": -4.61, "asymmetry": 0.0, "Vzz_axis": "along c (towards a neighbouring Ti)", "isotope": "49Ti", "quadrupole_coupling_size_MHz": 27.6, "highest_NQR_line_MHz": 5.9}, "Ti3": {"Vzz_1e21_V_per_m2": -4.42, "asymmetry": 0.0, "Vzz_axis": "along c (towards a neighbouring Ti)", "isotope": "49Ti", "quadrupole_coupling_size_MHz": 26.4, "highest_NQR_line_MHz": 5.65}, "Te": {"Vzz_1e21_V_per_m2": 2.95, "asymmetry": 0.66}}}, "structure": {"cell": {"a": 6.793, "c": 12.579}, "sites": [["Ti", "2b", 0, 0, 0], ["Ti", "2c", "1/3", "2/3", 0.25], ["Ti", "4f", "1/3", "2/3", 0.0096], ["Te", "12i", 0.011, 0.3362, 0.6302]], "relaxed_in": "r²SCAN+rVV10", "starting_structure": "a guess, made by putting other elements into another crystal's structure, and relaxing or resizing it with learned potentials"}, "ground_state": {"method": "r²SCAN+rVV10", "program": "dft", "energy_above_hull_meV_per_atom": 4, "magnetic_order": "ferromagnetic", "kind_of_order_is_decided_in_this_method": false}, "notes_on_the_results": {"notes": ["At Te, a coarser mesh of k-points may change the gradient by up to a quarter, or by 0.04 × 10²¹ V/m² where it is small.", "The remaining notes are on the crystal's structure and ground state.", "The magnetic order is undecided, since the lowest states are too close to rank with confidence."]}, "run_times": {"this_property": ["r²SCAN+rVV10 single point with electric field gradients, 2 runs (20 atoms, spin-polarised): 1.7 min (256 k-points) and 1.9 min (500 k-points) on 16 vCPUs."]}}